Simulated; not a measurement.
{"formula": "Rb3I2Br", "space_group": "P-3m1", "property": "Bader charges", "method": {"name": "r²SCAN+rVV10, with Bader's analysis of the density", "program": "our DFT code", "known_error": "In our tests on over 100 crystals, our DFT code's and VASP's mean charges of an element differed by 0.01 e in the median, and by about 0.3 e at most, in perchlorates, where our DFT code's match a calculation with all the electrons."}, "notes": ["A Bader charge is not an oxidation state: in a salt it's usually smaller, and in an alloy it also counts how the atoms share the space.", "Our own script averages the atoms' charges, and gives any maximum of the density on a bond between two like atoms of a non-metal or metalloid to those atoms.", "The values leave out spin–orbit coupling.", "The remaining notes are on the crystal's structure and ground state.", "The gap of a halide in r²SCAN+rVV10 is typically 25 to 35% too narrow, by our tests.", "With spin–orbit coupling a gap in r²SCAN+rVV10 is usually too narrow, so it needn't be nearer the real one than the gap without."], "structure": {"cell": {"a": 5.052, "c": 12.388}, "sites": [["Rb", "1a", 0, 0, 0], ["Rb", "2d", "1/3", "2/3", 0.3493], ["I", "2d", "1/3", "2/3", 0.8251], ["Br", "1b", 0, 0, 0.5]], "relaxed_in": "r²SCAN+rVV10", "starting_structure": "a calculated one from the Open Quantum Materials Database"}, "values": {"mean_charges_e": {"Rb": 0.83, "I": -0.82, "Br": -0.85}, "mean_basin_volumes_Å3": {"Rb": 30.4, "I": 63.5, "Br": 50.3}}, "ground_state": {"method": "r²SCAN+rVV10", "program": "our DFT code", "energy_above_hull_meV_per_atom": 5, "magnetic_order": "none"}, "run_times": {"this_property": ["Our DFT code, r²SCAN+rVV10 single point with Bader charges (6 atoms, 144 k-points): 26 s on 4 vCPUs (Intel Xeon)."]}}